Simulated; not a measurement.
{"property": "formation energy and charge levels of a defect in a 2D semiconductor or insulator", "host": "monolayer h-BN (honeycomb)", "formula": "BN", "defect": "Ta on a site of N", "symbol": "Ta_N", "series": ["Atoms on a site of N, in monolayer h-BN, with what is put in changing", "Monolayers with Ta on the site of an anion, with the host changing"], "method": "Plane-wave PAW DFT in our DFT code, on a free-standing monolayer that repeats only in its plane, with no symmetry and no vibrations. r²SCAN+rVV10 made 91 rough relaxations in a cell of 50 sites at one k-point, from different sites, remade bonds, random moves and net spins, and from the lowest neutral shapes among 120 relaxations in a learned potential. The search had no starts from the learned potential PET-MAD. In 3,051 other cases its starts gave a neutral form over 0.1 eV (4% of a typical gap) below the other first starts' in 1.0%, and such a form of another defect in 2.4%. That test covered only neutral states. r²SCAN+rVV10 relaxed the lowest few at each charge in the main cell of 162 sites at Γ, and HSE06, which has no dispersion here, relaxed the lowest few of those, and each charge's shape at the next. r²SCAN+rVV10 also tried HSE06's lowest. rev-vdW-DF2 relaxed only r²SCAN+rVV10's lowest, or failing that HSE06's. Each of these three functionals has its own lattice, which is held. Forces were brought under 0.025 eV/Å. The charges from −2 to +2 were tried. The screened hybrid is a single point on HSE06's structure. It is r²SCAN with a share of exact exchange that follows the sheet's calculated screening, from 18% at short range to 100% at long range. Spin–orbit coupling is only in the values that name it, which are single points with any moment along the normal. Each listed charge's lowest state in the main cell was tested by our DFT code's search for lower electronic states. A charged cell is corrected to a lone defect by our own form of the dielectric-slab correction (after Komsa and others, Phys. Rev. X 4, 031044), with r²SCAN+rVV10's static polarisabilities and the far atoms' potentials.", "lab_check_and_known_error": "This kind missed its lab check for levels, sites and ionisation energies, and passed it for the type of doping. The levels were measured by tunnelling in Mo and W dichalcogenides on substrates, while these sheets are free, and are themselves uncertain by 0.1 to 0.35 eV. With spin–orbit shifts added, HSE06's one-electron levels missed 21 measured depths by 0.30 eV on average (14% of the gap, against a mark of 10%), mostly by being shallower, and ordered 87% of clearly different pairs rightly. Its charge transition levels missed 12 by 0.29 eV (15%), the screened hybrid's by 0.27 (14%), and both ordered only 55% rightly. HSE06 had the measured type of doping in 24 of 26 cases, and the site, shape or spin in 10 of 14, some of them measured on thicker crystals, and two hosts' ionisation energies missed by 3% on average. Before doubtful measurements were set aside those were 25 of 29, 10 of 15 and, for three hosts, 6%. No formation energy was checked against a measurement. In r²SCAN+rVV10, and mostly in Mo and W dichalcogenides, a cell about twice as large moved formation energies and levels by 0.02 eV on average (under 1% of the mean energy or gap), though a shallow carrier's can move by 0.2. In that functional VASP repeated 49 formation energies to 0.02 eV on average (0.7% of their mean size), and 99 levels to under 0.01 eV (0.3% of the gap). In 59 cases from across this kind, a search with three times the starts found an HSE06 state that was over 0.1 eV lower (4% of a typical gap) at 10 of 195 charges, by up to 0.85 eV, though at none in a Mo or W dichalcogenide.", "definitions": "A defect counts as named while its guests stay near their sites and no other atom leaves its own by most of a bond. Other defects of the same atoms, such as swaps, weren't searched in full. Charge transition levels are thermodynamic, between the lowest shapes and spins found at each charge, and include the weakly screened energy of charging a sheet in vacuum. Of the band gaps, only the screened hybrid's and G₀W₀'s have that energy too, so a level just beyond another method's edge (a negative depth) can be inside a free sheet's gap. The screened hybrid's depths can be a few tenths of an eV too large, as its gap is mostly wider than G₀W₀'s and lacks spin–orbit coupling. A substrate or a dielectric would narrow the gap, and make donors and acceptors shallower. A carrier spreads over the cell if its mean weight on the outer half of the atoms is over 60% of that on all. A charge that is only such a carrier isn't counted, and a method that doesn't hold a charge has no value for its levels. A defect that is positive at mid-gap acts as a donor, and one that is negative as an acceptor, while a neutral one may still be a deep trap. There two charges are given where a level lies within 0.1 eV, and a neutral defect's spread carrier counts as given up. The screening length is 2π times the in-plane polarisability. One-electron levels are Kohn–Sham eigenvalues above that method's valence band, aligned by the far atoms with no charge correction. They're among the ten bands on either side of the last filled one, less those that spread over the cell. Without spin or spin–orbit coupling each holds two electrons. HSE06's solid reservoirs have r²SCAN+rVV10's cells, which are scaled to its own minimum unless they hold layers, chains or molecules. In a limit that is rich in one of the host's elements, the monolayer sets the other's, and no further compound is considered. A method in which the monolayer is unstable against its elements has no such limits. Heights count from the bent sheet, and nearest atoms are in Å from the defect's middle, with z along the normal. Moments are Hirshfeld's. A small v is a vacancy.", "notes": ["The bottom of this sheet's conduction band is a weakly bound state near the vacuum level, so depths from it are less sure.", "Ta_N(+2) has another spin within 0.05 eV in HSE06, so its spin is undecided.", "Ta_N(+1) ended with another shape in rev-vdW-DF2 than it started with.", "Ta_N(-1) bends or strains the whole cell, so its energy depends on the cell's size.", "At the charge -2, HSE06 didn't hold a further electron at the defect."], "host_values": {"lattice_constants_Å": {"HSE06": [2.495], "r²SCAN+rVV10": [2.499], "rev-vdW-DF2": [2.509]}, "bonds_in_HSE06_Å": {"B–N": [1.44]}, "band_gap_eV": {"HSE06": 5.67, "screened hybrid": 7.72, "r²SCAN+rVV10": 5.21, "rev-vdW-DF2": 4.36, "r²SCAN+rVV10 with spin–orbit coupling": 5.21, "G₀W₀ from r²SCAN, on HSE06's structure": 7.34}, "valence_band_from_the_vacuum_eV": {"HSE06": -6.57, "screened hybrid": -7.85, "r²SCAN+rVV10": -6.04, "rev-vdW-DF2": -5.97, "r²SCAN+rVV10 with spin–orbit coupling": -6.04}, "static_screening_length_in_r²SCAN+rVV10_Å": 8.6, "formation_energy_eV_per_formula_unit": {"HSE06": -2.67, "r²SCAN+rVV10": -2.69, "rev-vdW-DF2": -2.55}}, "formation_energy_when_neutral_eV": {"caution": "Some of these results are doubtful; see the notes after them.", "from bcc Ta and N₂ gas": {"HSE06": 11.03, "r²SCAN+rVV10": 11.38, "rev-vdW-DF2": 10.77}, "on the two limits": "They are lower bounds, since a guest's own compounds with the host's elements may form first, which can raise them by several eV.", "B-rich, with Ta from bcc Ta": {"HSE06": 8.36, "r²SCAN+rVV10": 8.69, "rev-vdW-DF2": 8.22}, "N-rich, with Ta from bcc Ta": {"HSE06": 11.03, "r²SCAN+rVV10": 11.38, "rev-vdW-DF2": 10.77}, "notes_on_the_results": {"caution": ["The defect bends or strains the whole cell, so its energies depend on the cell's size, and a substrate would change them."]}}, "charge_with_the_Fermi_level_at_mid_gap": {"HSE06": "0", "screened hybrid": "0", "r²SCAN+rVV10": "0", "rev-vdW-DF2": "0"}, "charges_stable_within_the_gap": {"HSE06": [1, 0, -1], "screened hybrid": [1, 0, -1]}, "charge_transition_levels": [{"transition": "(+2/+1)", "from_the_vacuum_eV": {"HSE06": -7.98, "screened hybrid": -8.14, "r²SCAN+rVV10": -7.84, "rev-vdW-DF2": -7.8, "r²SCAN+rVV10 with spin–orbit coupling": -7.82}, "above_the_valence_band_eV": {"HSE06": -1.41, "screened hybrid": -0.29, "r²SCAN+rVV10": -1.8, "rev-vdW-DF2": -1.83, "r²SCAN+rVV10 with spin–orbit coupling": -1.78}, "below_the_conduction_band_eV": {"HSE06": 7.08, "screened hybrid": 8.01, "r²SCAN+rVV10": 7.0, "rev-vdW-DF2": 6.19, "r²SCAN+rVV10 with spin–orbit coupling": 6.99}}, {"transition": "(+1/0)", "from_the_vacuum_eV": {"HSE06": -5.49, "screened hybrid": -5.41, "r²SCAN+rVV10": -5.41, "rev-vdW-DF2": -5.72, "r²SCAN+rVV10 with spin–orbit coupling": -5.41}, "above_the_valence_band_eV": {"HSE06": 1.07, "screened hybrid": 2.44, "r²SCAN+rVV10": 0.63, "rev-vdW-DF2": 0.25, "r²SCAN+rVV10 with spin–orbit coupling": 0.63}, "below_the_conduction_band_eV": {"HSE06": 4.59, "screened hybrid": 5.28, "r²SCAN+rVV10": 4.57, "rev-vdW-DF2": 4.11, "r²SCAN+rVV10 with spin–orbit coupling": 4.58}}, {"transition": "(0/-1)", "from_the_vacuum_eV": {"HSE06": -2.21, "screened hybrid": -2.35, "r²SCAN+rVV10": -2.3, "rev-vdW-DF2": -2.41, "r²SCAN+rVV10 with spin–orbit coupling": -2.3}, "above_the_valence_band_eV": {"HSE06": 4.36, "screened hybrid": 5.5, "r²SCAN+rVV10": 3.74, "rev-vdW-DF2": 3.56, "r²SCAN+rVV10 with spin–orbit coupling": 3.74}, "below_the_conduction_band_eV": {"HSE06": 1.31, "screened hybrid": 2.22, "r²SCAN+rVV10": 1.46, "rev-vdW-DF2": 0.8, "r²SCAN+rVV10 with spin–orbit coupling": 1.47}}], "agreement_of_the_methods": "HSE06, r²SCAN+rVV10 and rev-vdW-DF2 agree on the sign of the formation energy from the elements, and span 0.61 eV, or 5% of the largest. HSE06, screened hybrid, r²SCAN+rVV10 and rev-vdW-DF2 agree on its charge at mid-gap. From the vacuum, the 4 functionals' (+2/+1) levels span 0.34 eV, or 6% of HSE06's gap. From the vacuum, the 4 functionals' (+1/0) levels span 0.31 eV, or 5% of HSE06's gap. From the vacuum, the 4 functionals' (0/-1) levels span 0.20 eV, or 4% of HSE06's gap.", "states": [{"charge": 2, "method": "HSE06", "net_spin_μB": 0, "structure": "One Ta lies 1.38 Å along the normal and 0.62 Å sideways from a site of N, with 4 B at 2.06 (×2), 2.29 and 2.67 Å and 2 N at 2.38 Å. The sheet bends by 0.3 Å across the cell.", "Bader_charges_e": ["Ta +1.11"], "one_electron_levels_in_the_gap_eV": {"HSE06": ["0.78: empty, 50% on Ta, 26% on B, 24% on N", "1.61: empty, 72% on Ta, 17% on B, 11% on N", "2.28: empty, 71% on Ta, 15% on N, 14% on B", "2.66: empty, 74% on Ta, 17% on B, 9% on N", "3.48: empty, 57% on B, 24% on Ta, 19% on N", "4.04: empty, 49% on B, 31% on Ta, 20% on N", "4.73: empty, 57% on B, 26% on N, 17% on Ta", "5.02: empty, 66% on B, 31% on N", "5.15: empty, 68% on B, 24% on N, 9% on Ta", "5.32: empty, 73% on B, 26% on N"], "r²SCAN+rVV10 with spin–orbit coupling": ["0.14 (×2): empty", "1.01 (×2): empty", "1.61 (×2): empty", "2.16 (×2): empty", "3.01 (×2): empty", "3.56 (×2): empty", "4.06 (×2): empty", "4.39 (×2): empty", "4.56 (×2): empty", "4.65 (×2): empty"]}, "charge_correction_eV": 3.71, "nearest_atoms": ["Ta 0.01 0.31 1.43", "B -0.01 -1.77 0.48", "B -1.39 0.41 -0.07", "B 1.36 0.41 -0.12", "N 1.24 1.84 0.10", "N -1.27 1.83 0.13", "N -1.26 -2.46 0.27", "N 1.24 -2.46 0.26", "N 2.52 -0.32 -0.11", "N -2.56 -0.33 -0.12", "B -0.02 2.60 0.07", "B 2.50 -1.79 0.06", "B -2.53 -1.79 0.06"], "next_states_found": [{"higher_by_eV": {"HSE06": 0.02}, "net_spin_μB": 2, "structure": "One Ta lies 1.54 Å along the normal and 0.84 Å sideways from a site of N, with 4 B at 2.08 (×2), 2.58 and 2.67 Å and 2 N at 2.30 Å. The sheet bends by 0.4 Å across the cell."}]}, {"charge": 1, "method": "HSE06", "net_spin_μB": 1, "structure": "One Ta lies 1.53 Å along the normal and 0.58 Å sideways from a site of N, with 4 B at 2.06 (×2), 2.30 and 2.77 Å and 2 N at 2.50 Å. The sheet bends by 0.5 Å across the cell.", "largest_moments_μB": ["Ta 0.65", "B 0.06", "B 0.06"], "Bader_charges_e": ["Ta +0.90"], "one_electron_levels_in_the_gap_eV": {"HSE06": ["0.45: up, filled, 48% on Ta, 26% on B, 25% on N", "2.58: up, empty, 74% on Ta, 17% on B, 9% on N", "3.34: up, empty, 72% on Ta, 16% on B, 12% on N", "3.56: up, empty, 74% on Ta, 17% on B, 10% on N", "4.56: up, empty, 49% on Ta, 28% on B, 23% on N", "4.63: up, empty, 54% on B, 26% on Ta, 20% on N", "5.57: up, empty, 62% on B, 30% on N, 7% on Ta", "0.06: down, filled, 35% on Ta, 34% on N, 32% on B", "2.31: down, empty, 46% on Ta, 36% on B, 18% on N", "2.90: down, empty, 73% on Ta, 18% on B, 9% on N", "3.70 (×2): down, empty, 72% on Ta, 18% on B, 11% on N", "4.88: down, empty, 47% on B, 31% on Ta, 22% on N", "5.05: down, empty, 47% on Ta, 29% on B, 24% on N", "5.60: down, empty, 63% on B, 30% on N, 7% on Ta"], "r²SCAN+rVV10 with spin–orbit coupling": ["0.01: filled", "0.31: filled", "1.58: empty", "1.80: empty", "2.04: empty", "2.47: empty", "2.77: empty", "2.87: empty", "3.00: empty", "3.81: empty", "3.91: empty", "4.16: empty", "4.41: empty", "4.87: empty", "4.90: empty", "5.00: empty", "5.08 (×2): empty", "5.13 (×2): empty", "5.18 (×2): empty"]}, "charge_correction_eV": 0.97, "nearest_atoms": ["Ta 0.00 0.29 1.79", "B -1.36 0.41 0.25", "B 1.36 0.41 0.25", "B 0.00 -1.74 0.71", "N 1.26 1.86 0.31", "N -1.26 1.86 0.31", "N 1.25 -2.43 0.40", "N -1.25 -2.43 0.40", "N 2.53 -0.31 -0.04", "N -2.53 -0.31 -0.04", "B 0.00 2.61 0.27", "B 2.50 -1.75 0.14", "B -2.50 -1.75 0.14"], "next_states_found": [{"higher_by_eV": {"HSE06": 0.05}, "net_spin_μB": 1, "structure": "One Ta lies 1.71 Å along the normal from a site of N, with 3 B at 2.18 Å. The sheet bends by 0.7 Å across the cell."}]}, {"charge": 0, "method": "HSE06", "net_spin_μB": 0, "structure": "One Ta lies 1.79 Å along the normal from a site of N, with 3 B at 2.17 Å. The sheet bends by 0.7 Å across the cell.", "Bader_charges_e": ["Ta +0.57"], "one_electron_levels_in_the_gap_eV": {"HSE06": ["0.65 (×2): filled, 38% on Ta, 35% on B, 27% on N", "1.64: filled, 52% on Ta, 31% on B, 17% on N", "3.70 (×2): empty, 73% on Ta, 19% on B, 8% on N", "4.25: empty, 85% on Ta, 12% on B", "5.04 (×2): empty, 55% on Ta, 27% on B, 18% on N"], "r²SCAN+rVV10 with spin–orbit coupling": ["0.66 (×2): filled", "0.74 (×2): filled", "1.39: filled", "1.43: filled", "2.79 (×2): empty", "3.07 (×2): empty", "3.59: empty", "3.73: empty", "4.31: empty", "4.40: empty", "4.67 (×2): empty", "5.07 (×2): empty"]}, "nearest_atoms": ["Ta 0.00 0.00 2.43", "B 0.00 -1.52 0.88", "B -1.31 0.76 0.88", "B 1.31 0.76 0.88", "N -1.25 2.17 0.53", "N 1.26 -2.17 0.53", "N 2.51 0.00 0.52", "N 1.25 2.17 0.52", "N -2.51 0.00 0.52", "N -1.26 -2.17 0.52", "B 2.50 -1.44 0.45", "B 0.00 2.89 0.45", "B -2.50 -1.44 0.45"], "next_states_found": [{"higher_by_eV": {"HSE06": 0.4}, "net_spin_μB": 2, "structure": "One Ta lies 1.80 Å along the normal from a site of N, with 3 B at 2.18 (×2) and 2.20 Å. The sheet bends by 0.7 Å across the cell."}]}, {"charge": -1, "method": "HSE06", "net_spin_μB": 1, "structure": "One Ta lies 1.86 Å along the normal from a site of N, with 3 B at 2.17 Å. The sheet bends by 0.7 Å across the cell.", "largest_moments_μB": ["Ta 0.84", "B 0.05", "B 0.05"], "Bader_charges_e": ["Ta +0.40"], "one_electron_levels_in_the_gap_eV": {"HSE06": ["0.49: up, filled, 85% on N, 15% on B", "2.12: up, filled, 42% on B, 38% on Ta, 19% on N", "2.20: up, filled, 44% on B, 37% on Ta, 19% on N", "2.91: up, filled, 50% on Ta, 37% on B, 13% on N", "3.69: up, filled, 75% on Ta, 18% on B, 7% on N", "5.24: up, empty, 76% on Ta, 17% on B, 7% on N", "5.42: up, empty, 64% on Ta, 26% on B, 11% on N", "0.50: down, filled, 85% on N, 15% on B", "2.33 (×2): down, filled, 45% on B, 36% on Ta, 18% on N", "3.25: down, filled, 49% on Ta, 38% on B, 13% on N", "5.30: down, empty, 70% on Ta, 21% on B, 9% on N", "5.54: down, empty, 59% on Ta, 27% on B, 13% on N"], "r²SCAN+rVV10 with spin–orbit coupling": ["0.14: filled", "0.48 (×2): filled", "2.02: filled", "2.14: filled", "2.17: filled", "2.25: filled", "2.62: filled", "2.89: filled", "3.43: filled", "4.48: empty", "4.65: empty", "4.73: empty", "4.78: empty"]}, "charge_correction_eV": 0.92, "nearest_atoms": ["Ta 0.00 -0.01 2.55", "B 0.00 -1.49 0.95", "B 1.29 0.76 0.98", "B -1.29 0.76 0.98", "N 1.25 2.17 0.51", "N -1.25 2.17 0.51", "N 1.25 -2.17 0.51", "N -1.25 -2.17 0.51", "N 2.51 0.00 0.59", "N -2.51 0.00 0.60", "B 0.00 2.88 0.41", "B 2.49 -1.43 0.47", "B -2.49 -1.43 0.48"]}], "lowest_neutral_shapes_of_the_search": [{"method": "r²SCAN+rVV10, roughly, in the small cell", "above_the_lowest_eV": 0.0, "net_spin_μB": 0, "structure": "One Ta lies 1.78 Å along the normal from a site of N, with 3 B at 2.17 Å. The sheet bends by 0.4 Å across the cell."}, {"method": "r²SCAN+rVV10, roughly, in the small cell", "above_the_lowest_eV": 1.39, "net_spin_μB": 0, "structure": "One B lies 0.39 Å along the normal and 0.82 Å sideways from a site of B, with 1 N at 1.47 Å, 1 B at 1.74 Å and 1 Ta at 1.98 Å. From it, that site's other neighbours are 1 N at 2.57 Å. One Ta lies 1.63 Å along the normal and 0.87 Å sideways from a site of B, with 2 N at 1.97 and 2.70 Å and 3 B at 1.98, 2.16 and 2.65 Å. A site of N is empty, and around it B–B is 2.88 Å, against 2.50 Å in the perfect sheet. Those two sites are 1.44 Å apart. The sheet bends by 0.8 Å across the cell."}], "run_times": ["r²SCAN+rVV10 single point in our DFT code (50 atoms): 9 s on 4 vCPUs (AMD EPYC).", "r²SCAN+rVV10 rough relaxations of the search, up to eight in turn, in our DFT code, 22 runs (50 atoms): 86 to 5,924 s each on 4 vCPUs (AMD EPYC 9755).", "relaxations with a learned potential, and not DFT (50 atoms): 4 s on one shared H100.", "r²SCAN+rVV10 single point in our DFT code, 6 runs (162 atoms): 28 to 292 s each on 16 vCPUs (AMD EPYC, AMD EPYC 9755).", "r²SCAN+rVV10 relaxation in our DFT code, 13 runs (162 atoms): 265 to 2,249 s each on 16 vCPUs (AMD EPYC 9755, Intel Xeon 6975P-C).", "HSE06 single point in our DFT code (162 atoms): 16 s on one H200.", "HSE06 relaxation in our DFT code, 10 runs (162 atoms): 20 to 163 s each on one H100.", "HSE06 search for a lower electronic state in our DFT code, 6 runs (162 atoms): 33 to 196 s each on one H100.", "r²SCAN+rVV10 search for a lower electronic state in our DFT code, 6 runs (162 atoms): 275 to 2,035 s each on 16 vCPUs (AMD EPYC 9755, Intel Xeon 6975P-C).", "screened hybrid single point in our DFT code (162 atoms): 33 s on one H200.", "screened hybrid single point with a search for a lower electronic state in our DFT code, 4 runs (162 atoms): 46 to 169 s each on one H100.", "rev-vdW-DF2 single point in our DFT code (162 atoms): 27 s on 16 vCPUs (AMD EPYC).", "rev-vdW-DF2 relaxation with a search for a lower electronic state in our DFT code, 4 runs (162 atoms): 147 to 667 s each on 16 vCPUs (AMD EPYC 9755, Intel Xeon 6975P-C).", "r²SCAN+rVV10 spin–orbit single point in our DFT code (162 atoms): 14 s on one H200.", "r²SCAN+rVV10 spin–orbit single point with a search for a lower electronic state in our DFT code, 4 runs (162 atoms): 15 to 69 s each on one H100."]}